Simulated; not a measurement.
{"formula": "La2ScPd4Sn3", "space_group": "P-4m2", "property": "orbital make-up of the electronic states", "method": {"name": "r²SCAN, with Löwdin's projections of the states", "program": "our DFT code", "known_error": "In our tests on 61 crystals, our DFT code and VASP agreed within 0.05 eV on a centre and 1 point on a share nine times in ten, but another choice of orbitals often changes a share by 10 to 60% of itself, and typically moves a centre by 0.1 eV, or by 0.3 for an early metal's d and 0.7 for a metal's p."}, "notes": ["Our DFT code projects the states on free atoms' orbitals, made orthogonal by Löwdin's method, and our own script averages over energy, so counts and shares are approximate.", "A shell's centre is the mean energy of the middle 80% of its filled states, over all its element's atoms, and its marks are the means around their 10% and 90% points. Its count includes its share of the bonds, so a formally empty shell has one too.", "Energies are from the Fermi level, and states are counted down to −12 eV, or −17 for La 5d, Sc 3d, Sn 5s and Sn 5p. A shell may have gaps between its marks, so its centre is a mean and needn't be a level. Weight in a distant band can pull a mark far out, and the centre too.", "Densities of states are of both spins, and are converged to about 5%, except beside narrow peaks and in dips. Those at the Fermi level are averaged over about 0.1 eV, so beside a steep edge they take in its tail.", "The rest of the states lies in shells that aren't named, such as most elements' outer s, or in no orbital, as between the atoms. Most metals' empty p shells aren't projected on, so their neighbours' counts and shares take in part of that weight.", "The d shells of La and Sc are wide enough to take in part of the neighbours' states, so their weight in the filled states and at the Fermi level can be too high.", "The f shell of La is empty in the free atom, so its count is mixed in from other states, and its weight in the filled states and at the Fermi level depends much on the projection.", "These states are calculated without spin–orbit coupling, which would split Sn 5p."], "values": {"filled_shells": {"La 5d": {"electrons_per_atom": 2.0, "centre_eV": -2.0, "lower_mark_eV": -6.0, "upper_mark_eV": -0.2}, "La 4f": {"electrons_per_atom": 0.1, "centre_eV": -1.73, "lower_mark_eV": -4.3, "upper_mark_eV": -0.2}, "Sc 3d": {"electrons_per_atom": 1.7, "centre_eV": -2.07, "lower_mark_eV": -4.7, "upper_mark_eV": -0.2}, "Pd 4d": {"electrons_per_atom": 9.3, "centre_eV": -3.37, "lower_mark_eV": -4.4, "upper_mark_eV": -2.1}, "Sn 5s": {"electrons_per_atom": 1.4, "centre_eV": -7.74, "lower_mark_eV": -8.6, "upper_mark_eV": -3.1}, "Sn 5p": {"electrons_per_atom": 2.9, "centre_eV": -2.64, "lower_mark_eV": -4.6, "upper_mark_eV": -0.4}}, "states_at_the_fermi_level_per_eV_per_atom": 0.72, "mean_states_per_eV_per_atom_in_ranges_from_the_fermi_level": {"−1.5 to 0 eV": 0.63, "−0.3 to 0 eV": 0.67, "0 to 0.3 eV": 0.57, "0 to 1.5 eV": 0.56}, "shares_at_the_fermi_level_percent": {"La 5d": 31, "Sn 5p": 25, "Pd 4d": 16, "Sc 3d": 15, "La 4f": 3, "Sn 5s": 1, "the rest": 9}, "states_at_the_fermi_level_per_eV_per_atom_of_its_element": {"La 5d": 1.12, "La 4f": 0.093, "Sc 3d": 1.08, "Pd 4d": 0.28, "Sn 5s": 0.028, "Sn 5p": 0.61}}, "structure": {"cell": {"a": 4.577, "c": 10.872}, "sites": [["La", "2g", 0, 0.5, 0.2667], ["Sc", "1a", 0, 0, 0], ["Pd", "1c", 0.5, 0.5, 0.5], ["Pd", "1d", 0, 0, 0.5], ["Pd", "2g", 0, 0.5, 0.8665], ["Sn", "1b", 0.5, 0.5, 0], ["Sn", "2g", 0, 0.5, 0.6269]], "relaxed_in": "r²SCAN", "starting_structure": "a calculated one from the Alexandria database"}, "ground_state": {"method": "r²SCAN", "program": "our DFT code", "energy_above_hull_meV_per_atom": 55, "magnetic_order": "none"}, "notes_on_the_results": {"notes": ["Within 1.5 eV of the Fermi level the density of states, per eV and atom and averaged over about 0.1 eV, is highest (1.17) at the upper end of that range. Within 1.5 eV of the Fermi level it is lowest (0.27) at +1.00 eV."]}, "run_times": {"this_property": ["Our DFT code, r²SCAN single point with density of states (10 atoms, 256 k-points, 1,176-point k-mesh for the density of states): 36 s on 16 vCPUs (AMD EPYC)."]}}